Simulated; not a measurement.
{"series": "on β-Si₃N₄(0001) with 6.0 NH₂ and 6.0 NH per nm²: a surface N displaces CO from a precursor of Ru", "what_changes": "the rest of the precursor", "about": "These values are gathered from the members' own records, and the series may have further members that aren't given here. A pair of members is compared in the methods that have both. The methods disagree on it if two put it in opposite orders, each by more than any stated margin, and it's otherwise too close to tell if one is within that margin. Signs are counted likewise. A percentage is null where the mean size is within the margin. Agreement between methods doesn't show that they're right.", "quantities": [{"quantity": "the barrier from the lowest earlier minimum on the surface to the saddle, in eV", "methods_and_checks": ["Plane-wave PAW DFT on slabs in the DFT code, with no zero-point terms. A learned potential proposed the structures, r²SCAN+rVV10 converged them, and any other method is a single point on those. This sort of step hasn't been checked against measurements. Where 17 of our saddles' energies from the gas were set against experiments, mostly for small molecules on silicon and metals, r²SCAN+rVV10 was off by 0.38 eV on average (70% of their mean size), and too low in 16. On the same structures the error was 0.30 eV (55%) in rev-vdW-DF2, 0.28 eV (51%) in RPBE. RPBE has no dispersion term, so can put a state that dispersion binds, as it does a large adsorbed molecule, far too high. The methods' agreement is therefore also counted without it."], "members": [{"member": "Ru(chd)(CO)₃", "note": "Its own record lists a doubt.", "r²SCAN+rVV10": 1.54, "HSE06-D3(BJ)": 1.58, "rev-vdW-DF2": 1.54, "RPBE": 1.79, "ωB97M-V": 1.54}, {"member": "Ru(dmbd)(CO)₃", "r²SCAN+rVV10": 1.59, "HSE06-D3(BJ)": 1.66, "rev-vdW-DF2": 1.58, "RPBE": 1.99, "ωB97M-V": 1.73}], "agreement": {"margin": 0.03, "all methods but RPBE": {"on_each_member's_sign": {"agree": 2, "disagree": 0}, "on_each_pair's_order": {"agree": 1, "disagree": 0}}, "all methods": {"on_each_member's_sign": {"agree": 2, "disagree": 0}, "on_each_pair's_order": {"agree": 1, "disagree": 0}}, "HSE06-D3(BJ) against r²SCAN+rVV10": {"on_each_member's_sign": {"agree": 2, "disagree": 0}, "on_each_pair's_order": {"agree": 1, "disagree": 0}, "mean_difference": 0.055, "mean_absolute_difference_as_percent_of_the_mean_size": 3.5, "mean_absolute_difference_in_changes_between_members_as_percent_of_their_mean_size": 60.0}, "rev-vdW-DF2 against r²SCAN+rVV10": {"on_each_member's_sign": {"agree": 2, "disagree": 0}, "on_each_pair's_order": {"agree": 1, "disagree": 0}, "mean_difference": -0.005, "mean_absolute_difference_as_percent_of_the_mean_size": 0.3, "mean_absolute_difference_in_changes_between_members_as_percent_of_their_mean_size": 20.0}, "ωB97M-V against r²SCAN+rVV10": {"on_each_member's_sign": {"agree": 2, "disagree": 0}, "on_each_pair's_order": {"agree": 1, "disagree": 0}, "mean_difference": 0.07, "mean_absolute_difference_as_percent_of_the_mean_size": 4.5, "mean_absolute_difference_in_changes_between_members_as_percent_of_their_mean_size": 280.0}, "RPBE against r²SCAN+rVV10": {"on_each_member's_sign": {"agree": 2, "disagree": 0}, "on_each_pair's_order": {"agree": 1, "disagree": 0}, "mean_difference": 0.325, "mean_absolute_difference_as_percent_of_the_mean_size": 20.8, "mean_absolute_difference_in_changes_between_members_as_percent_of_their_mean_size": 300.0}}}, {"quantity": "the largest rise on the whole way from the reactants to the products, any desorption included, in eV", "methods_and_checks": ["Plane-wave PAW DFT on slabs in the DFT code, with no zero-point terms. A learned potential proposed the structures, r²SCAN+rVV10 converged them, and any other method is a single point on those. This sort of step hasn't been checked against measurements. Where 17 of our saddles' energies from the gas were set against experiments, mostly for small molecules on silicon and metals, r²SCAN+rVV10 was off by 0.38 eV on average (70% of their mean size), and too low in 16. On the same structures the error was 0.30 eV (55%) in rev-vdW-DF2, 0.28 eV (51%) in RPBE. RPBE has no dispersion term, so can put a state that dispersion binds, as it does a large adsorbed molecule, far too high. The methods' agreement is therefore also counted without it."], "members": [{"member": "Ru(chd)(CO)₃", "note": "Its own record lists a doubt.", "r²SCAN+rVV10": 1.54, "HSE06-D3(BJ)": 1.58, "rev-vdW-DF2": 1.54, "RPBE": 2.0, "ωB97M-V": 1.54}, {"member": "Ru(dmbd)(CO)₃", "r²SCAN+rVV10": 1.59, "HSE06-D3(BJ)": 1.66, "rev-vdW-DF2": 1.58, "RPBE": 2.29, "ωB97M-V": 1.73}], "agreement": {"margin": 0.03, "all methods but RPBE": {"on_each_member's_sign": {"agree": 2, "disagree": 0}, "on_each_pair's_order": {"agree": 1, "disagree": 0}}, "all methods": {"on_each_member's_sign": {"agree": 2, "disagree": 0}, "on_each_pair's_order": {"agree": 1, "disagree": 0}}, "HSE06-D3(BJ) against r²SCAN+rVV10": {"on_each_member's_sign": {"agree": 2, "disagree": 0}, "on_each_pair's_order": {"agree": 1, "disagree": 0}, "mean_difference": 0.055, "mean_absolute_difference_as_percent_of_the_mean_size": 3.5, "mean_absolute_difference_in_changes_between_members_as_percent_of_their_mean_size": 60.0}, "rev-vdW-DF2 against r²SCAN+rVV10": {"on_each_member's_sign": {"agree": 2, "disagree": 0}, "on_each_pair's_order": {"agree": 1, "disagree": 0}, "mean_difference": -0.005, "mean_absolute_difference_as_percent_of_the_mean_size": 0.3, "mean_absolute_difference_in_changes_between_members_as_percent_of_their_mean_size": 20.0}, "ωB97M-V against r²SCAN+rVV10": {"on_each_member's_sign": {"agree": 2, "disagree": 0}, "on_each_pair's_order": {"agree": 1, "disagree": 0}, "mean_difference": 0.07, "mean_absolute_difference_as_percent_of_the_mean_size": 4.5, "mean_absolute_difference_in_changes_between_members_as_percent_of_their_mean_size": 280.0}, "RPBE against r²SCAN+rVV10": {"on_each_member's_sign": {"agree": 2, "disagree": 0}, "on_each_pair's_order": {"agree": 1, "disagree": 0}, "mean_difference": 0.58, "mean_absolute_difference_as_percent_of_the_mean_size": 37.1, "mean_absolute_difference_in_changes_between_members_as_percent_of_their_mean_size": 480.0}}}, {"quantity": "the saddle's energy from the gas, in eV", "methods_and_checks": ["Plane-wave PAW DFT on slabs in the DFT code, with no zero-point terms. A learned potential proposed the structures, r²SCAN+rVV10 converged them, and any other method is a single point on those. This sort of step hasn't been checked against measurements. Where 17 of our saddles' energies from the gas were set against experiments, mostly for small molecules on silicon and metals, r²SCAN+rVV10 was off by 0.38 eV on average (70% of their mean size), and too low in 16. On the same structures the error was 0.30 eV (55%) in rev-vdW-DF2, 0.28 eV (51%) in RPBE. RPBE has no dispersion term, so can put a state that dispersion binds, as it does a large adsorbed molecule, far too high. The methods' agreement is therefore also counted without it."], "members": [{"member": "Ru(chd)(CO)₃", "note": "Its own record lists a doubt.", "r²SCAN+rVV10": 0.95, "HSE06-D3(BJ)": 0.94, "rev-vdW-DF2": 1.03, "RPBE": 2.0, "ωB97M-V": 0.91}, {"member": "Ru(dmbd)(CO)₃", "r²SCAN+rVV10": 1.0, "HSE06-D3(BJ)": 1.04, "rev-vdW-DF2": 1.1, "RPBE": 2.29, "ωB97M-V": 1.12}], "agreement": {"margin": 0.03, "all methods but RPBE": {"on_each_member's_sign": {"agree": 2, "disagree": 0}, "on_each_pair's_order": {"agree": 1, "disagree": 0}}, "all methods": {"on_each_member's_sign": {"agree": 2, "disagree": 0}, "on_each_pair's_order": {"agree": 1, "disagree": 0}}, "HSE06-D3(BJ) against r²SCAN+rVV10": {"on_each_member's_sign": {"agree": 2, "disagree": 0}, "on_each_pair's_order": {"agree": 1, "disagree": 0}, "mean_difference": 0.015, "mean_absolute_difference_as_percent_of_the_mean_size": 2.6, "mean_absolute_difference_in_changes_between_members_as_percent_of_their_mean_size": 100.0}, "rev-vdW-DF2 against r²SCAN+rVV10": {"on_each_member's_sign": {"agree": 2, "disagree": 0}, "on_each_pair's_order": {"agree": 1, "disagree": 0}, "mean_difference": 0.09, "mean_absolute_difference_as_percent_of_the_mean_size": 9.2, "mean_absolute_difference_in_changes_between_members_as_percent_of_their_mean_size": 40.0}, "ωB97M-V against r²SCAN+rVV10": {"on_each_member's_sign": {"agree": 2, "disagree": 0}, "on_each_pair's_order": {"agree": 1, "disagree": 0}, "mean_difference": 0.04, "mean_absolute_difference_as_percent_of_the_mean_size": 8.2, "mean_absolute_difference_in_changes_between_members_as_percent_of_their_mean_size": 320.0}, "RPBE against r²SCAN+rVV10": {"on_each_member's_sign": {"agree": 2, "disagree": 0}, "on_each_pair's_order": {"agree": 1, "disagree": 0}, "mean_difference": 1.17, "mean_absolute_difference_as_percent_of_the_mean_size": 120.0, "mean_absolute_difference_in_changes_between_members_as_percent_of_their_mean_size": 480.0}}}, {"quantity": "the adsorption energy, in eV", "methods_and_checks": ["Plane-wave PAW DFT on slabs in the DFT code, with no zero-point terms. A learned potential proposed the structures, r²SCAN+rVV10 converged them, and any other method is a single point on those. This sort of step hasn't been checked against measurements. Where 17 of our saddles' energies from the gas were set against experiments, mostly for small molecules on silicon and metals, r²SCAN+rVV10 was off by 0.38 eV on average (70% of their mean size), and too low in 16. On the same structures the error was 0.30 eV (55%) in rev-vdW-DF2, 0.28 eV (51%) in RPBE. RPBE has no dispersion term, so can put a state that dispersion binds, as it does a large adsorbed molecule, far too high. The methods' agreement is therefore also counted without it."], "members": [{"member": "Ru(chd)(CO)₃", "note": "Its own record lists a doubt.", "r²SCAN+rVV10": -0.59, "HSE06-D3(BJ)": -0.65, "rev-vdW-DF2": -0.51, "RPBE": 0.21, "ωB97M-V": -0.63}, {"member": "Ru(dmbd)(CO)₃", "r²SCAN+rVV10": -0.59, "HSE06-D3(BJ)": -0.62, "rev-vdW-DF2": -0.49, "RPBE": 0.3, "ωB97M-V": -0.61}], "agreement": {"margin": 0.03, "all methods but RPBE": {"on_each_member's_sign": {"agree": 2, "disagree": 0}, "on_each_pair's_order": {"agree": 0, "disagree": 0, "too_close_to_tell": 1}}, "all methods": {"on_each_member's_sign": {"agree": 0, "disagree": 2}, "on_each_pair's_order": {"agree": 0, "disagree": 0, "too_close_to_tell": 1}}, "HSE06-D3(BJ) against r²SCAN+rVV10": {"on_each_member's_sign": {"agree": 2, "disagree": 0}, "on_each_pair's_order": {"agree": 0, "disagree": 0, "too_close_to_tell": 1}, "mean_difference": -0.045, "mean_absolute_difference_as_percent_of_the_mean_size": 7.6, "mean_absolute_difference_in_changes_between_members_as_percent_of_their_mean_size": null}, "rev-vdW-DF2 against r²SCAN+rVV10": {"on_each_member's_sign": {"agree": 2, "disagree": 0}, "on_each_pair's_order": {"agree": 0, "disagree": 0, "too_close_to_tell": 1}, "mean_difference": 0.09, "mean_absolute_difference_as_percent_of_the_mean_size": 15.3, "mean_absolute_difference_in_changes_between_members_as_percent_of_their_mean_size": null}, "ωB97M-V against r²SCAN+rVV10": {"on_each_member's_sign": {"agree": 2, "disagree": 0}, "on_each_pair's_order": {"agree": 0, "disagree": 0, "too_close_to_tell": 1}, "mean_difference": -0.03, "mean_absolute_difference_as_percent_of_the_mean_size": 5.1, "mean_absolute_difference_in_changes_between_members_as_percent_of_their_mean_size": null}, "RPBE against r²SCAN+rVV10": {"on_each_member's_sign": {"agree": 0, "disagree": 2}, "on_each_pair's_order": {"agree": 0, "disagree": 0, "too_close_to_tell": 1}, "mean_difference": 0.845, "mean_absolute_difference_as_percent_of_the_mean_size": 143.2, "mean_absolute_difference_in_changes_between_members_as_percent_of_their_mean_size": null}}}, {"quantity": "the reaction energy, in eV", "methods_and_checks": ["Plane-wave PAW DFT on slabs in the DFT code, with no zero-point terms. A learned potential proposed the structures, r²SCAN+rVV10 converged them, and any other method is a single point on those. This sort of step hasn't been checked against measurements. Where 17 of our saddles' energies from the gas were set against experiments, mostly for small molecules on silicon and metals, r²SCAN+rVV10 was off by 0.38 eV on average (70% of their mean size), and too low in 16. On the same structures the error was 0.30 eV (55%) in rev-vdW-DF2, 0.28 eV (51%) in RPBE. RPBE has no dispersion term, so can put a state that dispersion binds, as it does a large adsorbed molecule, far too high. The methods' agreement is therefore also counted without it."], "members": [{"member": "Ru(chd)(CO)₃", "note": "Its own record lists a doubt. In RPBE another of its products lies lower.", "r²SCAN+rVV10": 0.39, "HSE06-D3(BJ)": 0.28, "rev-vdW-DF2": 0.5, "RPBE": 1.55, "ωB97M-V": 0.13}, {"member": "Ru(dmbd)(CO)₃", "r²SCAN+rVV10": 0.44, "HSE06-D3(BJ)": 0.33, "rev-vdW-DF2": 0.56, "RPBE": 1.55, "ωB97M-V": 0.15}], "agreement": {"margin": 0.03, "all methods but RPBE": {"on_each_member's_sign": {"agree": 2, "disagree": 0}, "on_each_pair's_order": {"agree": 0, "disagree": 0, "too_close_to_tell": 1}}, "all methods": {"on_each_member's_sign": {"agree": 2, "disagree": 0}, "on_each_pair's_order": {"agree": 0, "disagree": 0, "too_close_to_tell": 1}}, "HSE06-D3(BJ) against r²SCAN+rVV10": {"on_each_member's_sign": {"agree": 2, "disagree": 0}, "on_each_pair's_order": {"agree": 1, "disagree": 0}, "mean_difference": -0.11, "mean_absolute_difference_as_percent_of_the_mean_size": 26.5, "mean_absolute_difference_in_changes_between_members_as_percent_of_their_mean_size": 0.0}, "rev-vdW-DF2 against r²SCAN+rVV10": {"on_each_member's_sign": {"agree": 2, "disagree": 0}, "on_each_pair's_order": {"agree": 1, "disagree": 0}, "mean_difference": 0.115, "mean_absolute_difference_as_percent_of_the_mean_size": 27.7, "mean_absolute_difference_in_changes_between_members_as_percent_of_their_mean_size": 20.0}, "ωB97M-V against r²SCAN+rVV10": {"on_each_member's_sign": {"agree": 2, "disagree": 0}, "on_each_pair's_order": {"agree": 0, "disagree": 0, "too_close_to_tell": 1}, "mean_difference": -0.275, "mean_absolute_difference_as_percent_of_the_mean_size": 66.3, "mean_absolute_difference_in_changes_between_members_as_percent_of_their_mean_size": 60.0}, "RPBE against r²SCAN+rVV10": {"on_each_member's_sign": {"agree": 2, "disagree": 0}, "on_each_pair's_order": {"agree": 0, "disagree": 0, "too_close_to_tell": 1}, "mean_difference": 1.14, "mean_absolute_difference_as_percent_of_the_mean_size": 273.5, "mean_absolute_difference_in_changes_between_members_as_percent_of_their_mean_size": 100.0}}}]}